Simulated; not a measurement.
{"material": "amorphous SiO₂/largely crystalline HfO₂ with an oxide layer of 50% Ca and 50% Dy", "family": "dipole layers between amorphous silica and largely crystalline hafnia", "design": {"dopant": "Ca", "codopant": "Dy", "share": 50}, "added_cations_1e14_per_cm2": {"Ca": 3.63, "Dy": 3.63}, "method": "Learned potentials made this structure. NEP89 quenched the two films, and PET-MAD relaxed them, and then, with every mass set to 25 u, melted the middle of the stack at 5000 K, held it at 3200 K for 4.5 ps, cooled it to 1400 K in 9 ps and then to 100 K, and relaxed it. r²SCAN in our DFT code at 500 eV (PAW, Γ point, dipole correction) then relaxed it for up to 12 steps, towards 0.12 eV/Å. Atoms tagged 0 stayed where the potentials put them, and those tagged 2 moved as one body. The undoped stacks' and crystalline oxides' values were calculated beforehand in our DFT code, with the same PAW files. A threshold shift is the vacuum step of a blank, which is the same stack with a layer of HfO₂, less this stack's. The learned potential is poor for open 4f shells, so it melted Y in place of Dy, and only the DFT relaxation tells the two apart. There Dy is trivalent, with its 4f electrons held in the core, so their levels are left out of the gap.", "check_against_measurements": "This method missed its check: for six elements, differences between mean shifts were 0.32 V off, where 0.25 was allowed and predicting no change gives 0.44. That supports a large change's direction, and not its size. The other quantities are unchecked. No measured shift was compared for Ca. Measured with Dy alone, in other stacks: about −0.25 V from a 1 nm cap, of which an unknown share reached the interface (Van Elshocht et al., Journal of Vacuum Science and Technology B 27, 209, 2009).", "limits": "There is no silicon channel, gate metal or fixed charge, and the layer was put at the interface by hand. The potentials have no explicit long-range electrostatics. PET-MAD's energies favour large dipoles more than r²SCAN's do, so it probably exaggerates differences between layers. The slab's free faces can set its gap. The melt's height is fixed by an assumed volume for each oxide, which the added thickness mostly repeats.", "note": "This is one small glass. Its step scatters from glass to glass by 0.6 to 1.2 V, depending on the layer, so only the mean of many is a prediction. A state's shares are as our DFT code divides it among the atoms, and another division would give other shares.", "caution": "Some of these results are doubtful; see the notes after them.", "zero_of_the_shifts": "The blank only adds HfO₂ to HfO₂, which should shift nothing, yet its vacuum step lies 0.26 ± 0.05 V from that of the stack with no layer, for an unknown cause. So the zero of these shifts is unsure by about that much, and those from the blank were mostly more negative than the measured ones.", "threshold_shift_of_all_cells_V": {"mean": -0.68, "standard_error": 0.082, "cells": 128, "mean_from_the_stack_with_no_layer": -0.415}, "r2SCAN": {"vacuum_step_hafnia_less_silica_eV": 0.323, "slab_gap_eV": 3.768, "highest_filled_state_shares": {"O": 0.94, "Si": 0.0, "Hf": 0.02, "Dy": 0.02, "Ca": 0.01}, "lowest_empty_state_shares": {"O": 0.68, "Si": 0.26, "Hf": 0.0, "Dy": 0.0, "Ca": 0.05}, "threshold_shift_V": -1.119, "largest_force_left_eV_per_angstrom": 0.091, "dopants": {"Ca": {"effective_coordination_number": 5.05, "oxygen_bond_angstrom": 2.332, "share_of_its_oxygens_on_Si": 0.43, "share_of_its_oxygens_on_Hf": 0.62}, "Dy": {"effective_coordination_number": 5.25, "oxygen_bond_angstrom": 2.219, "share_of_its_oxygens_on_Si": 0.32, "share_of_its_oxygens_on_Hf": 0.74}}, "Si_O_Si_bridges": 42, "oxygens_on_one_Si": 12, "O_O_bonds": 0}, "structure_from_the_learned_potentials": {"cell_angstrom": [10.5, 10.5, 28.0], "elements": "O Si O O Si O O O Si O O O Si Si O O Si O O Si Si Si O O O O O O O Si Si O O Si O Si Si O Si O O O O O O O Si O O Si O Si O Si O Si O O O Si O O O Si O O Si Si O O O O O O Hf O O Hf O Hf O Hf O O Hf O O O O O O Hf O O Hf Hf O O Hf O Hf O O O O O O Hf Hf Hf O Hf O Hf Hf O Hf O O O O Hf O O O Hf Hf O O Hf O O O Hf O O Hf O O O Hf O O O Dy O Ca O O O Ca Dy O O Ca Dy O O Dy O O Ca", "tags": "111010011110011110000000011011011100110100001000111110100110100100001011222122221211212122112121111122112111112221121122112212211222121112221221111111111111111111", "positions_angstrom": [[0.81, 4.295, 12.746], [6.01, 8.256, 10.904], [5.909, 6.066, 8.979], [5.727, 4.44, 7.141], [6.407, 7.895, 13.891], [9.86, 3.636, 5.742], [4.069, 10.345, 7.48], [7.445, 7.914, 10.2], [0.367, 8.841, 10.85], [6.961, 3.876, 9.575], [5.962, 9.877, 11.078], [3.89, 1.062, 5.138], [5.192, 7.603, 5.926], [6.091, 0.964, 10.861], [1.105, 5.5, 10.464], [3.122, 5.979, 9.059], [1.55, 6.449, 9.189], [2.062, 2.992, 5.49], [9.553, 6.292, 5.9], [6.739, 4.906, 8.299], [4.602, 10.347, 5.935], [10.162, 10.208, 6.367], [0.714, 2.523, 7.678], [4.682, 3.587, 5.053], [3.867, 2.398, 7.396], [5.925, 7.436, 12.323], [2.342, 1.799, 12.004], [0.279, 1.008, 5.57], [8.944, 2.378, 8.84], [8.486, 8.649, 9.198], [3.622, 2.554, 5.776], [8.984, 5.463, 13.188], [5.296, 1.827, 11.964], [1.718, 7.441, 14.432], [6.201, 0.14, 6.102], [4.479, 6.776, 8.769], [1.766, 5.451, 11.973], [0.531, 1.534, 10.118], [4.22, 1.172, 8.422], [3.044, 1.184, 9.582], [7.399, 4.626, 5.165], [4.439, 8.884, 5.228], [8.222, 4.952, 7.612], [5.248, 6.187, 5.131], [5.529, 1.363, 9.33], [1.017, 6.368, 7.607], [5.783, 4.693, 5.549], [9.318, 7.638, 8.235], [9.307, 3.081, 13.864], [9.614, 4.113, 12.649], [9.581, 9.464, 10.054], [1.884, 0.949, 10.742], [1.21, 7.916, 9.764], [8.778, 4.847, 6.066], [7.171, 9.291, 13.724], [7.301, 9.563, 6.605], [8.658, 9.953, 5.826], [10.24, 8.273, 12.176], [1.642, 6.733, 12.947], [10.303, 7.266, 6.991], [7.588, 1.564, 10.862], [10.142, 0.188, 7.922], [4.367, 7.405, 7.296], [8.155, 2.9, 10.136], [7.586, 9.566, 8.208], [0.325, 8.695, 6.337], [10.347, 1.604, 8.689], [0.586, 2.57, 6.062], [9.144, 3.656, 11.177], [6.732, 8.081, 6.203], [1.534, 9.95, 11.211], [4.713, 7.906, 9.951], [8.737, 9.344, 20.932], [5.238, 6.622, 21.131], [1.739, 8.096, 22.517], [0.292, 7.549, 15.206], [3.48, 1.7, 22.941], [10.485, 0.259, 21.411], [5.231, 4.092, 20.935], [10.485, 5.508, 21.418], [1.112, 2.326, 15.352], [5.24, 8.095, 22.522], [3.444, 5.29, 19.17], [2.364, 0.432, 16.907], [6.986, 0.258, 21.418], [8.308, 5.791, 16.964], [6.984, 1.697, 22.946], [6.754, 2.843, 18.892], [10.488, 9.391, 22.884], [1.736, 6.621, 21.129], [0.58, 2.457, 18.56], [6.67, 6.599, 17.689], [1.734, 1.372, 21.125], [10.075, 0.072, 14.352], [8.732, 2.844, 22.522], [1.794, 0.794, 18.733], [3.55, 10.45, 19.354], [9.4, 8.183, 17.608], [10.383, 6.593, 17.14], [5.39, 10.373, 17.126], [1.732, 2.843, 22.518], [6.991, 9.391, 22.894], [3.922, 0.953, 14.868], [8.43, 3.207, 16.414], [3.487, 6.951, 22.941], [6.981, 0.152, 19.27], [5.119, 2.726, 16.749], [5.154, 3.852, 18.652], [9.268, 1.57, 15.377], [3.242, 2.257, 16.327], [10.484, 1.696, 22.942], [3.486, 5.508, 21.416], [8.737, 6.622, 21.13], [5.304, 9.423, 18.839], [1.668, 4.028, 18.84], [8.735, 1.374, 21.129], [8.225, 4.832, 15.038], [0.066, 5.313, 18.924], [3.49, 9.394, 22.893], [10.489, 6.949, 22.945], [0.054, 10.437, 19.317], [8.783, 9.655, 18.697], [5.243, 9.342, 20.936], [5.236, 1.37, 21.132], [6.72, 5.422, 19.234], [8.739, 8.095, 22.519], [6.985, 5.507, 21.419], [7.01, 8.248, 18.707], [10.397, 5.062, 15.708], [3.485, 0.258, 21.415], [6.975, 4.14, 22.896], [1.742, 9.343, 20.932], [1.686, 7.206, 17.685], [5.232, 2.846, 22.521], [4.563, 7.863, 17.644], [7.338, 1.277, 15.014], [3.326, 6.275, 17.3], [8.726, 4.094, 20.938], [6.99, 6.948, 22.947], [1.732, 4.092, 20.935], [1.473, 4.18, 14.903], [10.478, 4.14, 22.892], [3.481, 4.143, 22.893], [7.474, 6.917, 14.683], [5.652, 2.231, 14.164], [5.192, 5.31, 17.101], [8.743, 3.868, 18.593], [3.292, 4.977, 12.006], [6.454, 4.245, 14.297], [2.295, 4.345, 16.894], [3.813, 3.133, 10.948], [6.866, 1.453, 17.273], [5.047, 7.788, 14.733], [2.665, 6.31, 15.22], [1.725, 0.535, 13.851], [9.224, 8.623, 13.991], [8.884, 0.498, 17.173], [3.445, 3.592, 14.658], [4.003, 9.443, 15.764], [2.366, 8.898, 14.37], [3.245, 2.572, 18.586], [4.591, 5.531, 13.975]]}, "structure_after_r2SCAN": {"cell_angstrom": [10.5, 10.5, 28.0], "elements": "O Si O O Si O O O Si O O O Si Si O O Si O O Si Si Si O O O O O O O Si Si O O Si O Si Si O Si O O O O O O O Si O O Si O Si O Si O Si O O O Si O O O Si O O Si Si O O O O O O Hf O O Hf O Hf O Hf O O Hf O O O O O O Hf O O Hf Hf O O Hf O Hf O O O O O O Hf Hf Hf O Hf O Hf Hf O Hf O O O O Hf O O O Hf Hf O O Hf O O O Hf O O Hf O O O Hf O O O Dy O Ca O O O Ca Dy O O Ca Dy O O Dy O O Ca", "tags": "111010011110011110000000011011011100110100001000111110100110100100001011222122221211212122112121111122112111112221121122112212211222121112221221111111111111111111", "positions_angstrom": [[0.716, 4.268, 12.633], [5.991, 8.248, 10.887], [5.916, 6.071, 8.973], [5.727, 4.44, 7.141], [6.326, 7.879, 13.833], [9.86, 3.636, 5.742], [4.069, 10.345, 7.48], [7.438, 7.918, 10.191], [0.4, 8.828, 10.839], [6.908, 3.828, 9.528], [5.94, 9.87, 11.047], [3.89, 1.062, 5.138], [5.192, 7.603, 5.926], [6.094, 0.946, 10.855], [1.059, 5.437, 10.354], [3.13, 5.962, 9.035], [1.563, 6.439, 9.168], [2.062, 2.992, 5.49], [9.553, 6.292, 5.9], [6.739, 4.906, 8.299], [4.602, 10.347, 5.935], [10.162, 10.208, 6.367], [0.714, 2.523, 7.678], [4.682, 3.587, 5.053], [3.867, 2.398, 7.396], [5.872, 7.381, 12.262], [2.373, 1.838, 11.93], [0.279, 1.008, 5.57], [8.917, 2.34, 8.782], [8.488, 8.648, 9.203], [3.622, 2.554, 5.776], [8.878, 5.482, 13.086], [5.291, 1.817, 11.927], [1.636, 7.399, 14.272], [6.201, 0.14, 6.102], [4.479, 6.776, 8.769], [1.721, 5.363, 11.861], [0.503, 1.562, 10.121], [4.22, 1.172, 8.422], [3.002, 1.158, 9.511], [7.399, 4.626, 5.165], [4.439, 8.884, 5.228], [8.222, 4.952, 7.612], [5.248, 6.187, 5.131], [5.518, 1.367, 9.327], [1.017, 6.368, 7.607], [5.783, 4.693, 5.549], [9.318, 7.638, 8.235], [9.17, 3.072, 13.717], [9.518, 4.135, 12.554], [9.601, 9.444, 10.049], [1.886, 0.976, 10.709], [1.257, 7.905, 9.763], [8.778, 4.847, 6.066], [7.138, 9.215, 13.599], [7.301, 9.563, 6.605], [8.658, 9.953, 5.826], [10.296, 8.237, 12.157], [1.658, 6.656, 12.808], [10.303, 7.266, 6.991], [7.595, 1.538, 10.828], [10.142, 0.188, 7.922], [4.367, 7.405, 7.296], [8.124, 2.872, 10.077], [7.586, 9.566, 8.208], [0.325, 8.695, 6.337], [10.347, 1.604, 8.689], [0.586, 2.57, 6.062], [9.096, 3.695, 11.059], [6.732, 8.081, 6.203], [1.528, 9.978, 11.181], [4.698, 7.92, 9.92], [8.579, 9.264, 20.757], [5.08, 6.541, 20.956], [1.58, 8.015, 22.342], [0.213, 7.452, 15.043], [3.322, 1.619, 22.766], [10.326, 0.178, 21.236], [5.073, 4.011, 20.759], [10.326, 5.427, 21.242], [1.002, 2.296, 15.199], [5.082, 8.014, 22.346], [3.292, 5.211, 19.016], [2.171, 0.362, 16.754], [6.828, 0.177, 21.243], [8.198, 5.696, 16.866], [6.826, 1.616, 22.771], [6.599, 2.792, 18.729], [10.33, 9.31, 22.709], [1.578, 6.54, 20.954], [0.416, 2.379, 18.403], [6.534, 6.549, 17.479], [1.576, 1.291, 20.95], [9.954, 0.071, 14.157], [8.574, 2.763, 22.347], [1.62, 0.7, 18.588], [3.396, 10.381, 19.175], [9.253, 8.145, 17.346], [10.259, 6.539, 16.992], [5.206, 10.348, 16.975], [1.574, 2.762, 22.343], [6.833, 9.31, 22.719], [3.744, 0.902, 14.75], [8.285, 3.143, 16.262], [3.329, 6.871, 22.766], [6.838, 0.087, 19.083], [4.969, 2.68, 16.58], [5.019, 3.815, 18.487], [9.089, 1.519, 15.211], [3.071, 2.194, 16.217], [10.326, 1.616, 22.767], [3.328, 5.427, 21.241], [8.579, 6.541, 20.955], [5.157, 9.368, 18.675], [1.505, 3.943, 18.689], [8.576, 1.294, 20.953], [8.1, 4.789, 14.93], [-0.067, 5.258, 18.759], [3.332, 9.313, 22.717], [10.331, 6.868, 22.77], [-0.118, 10.348, 19.135], [8.625, 9.57, 18.506], [5.085, 9.261, 20.761], [5.078, 1.29, 20.957], [6.538, 5.379, 19.039], [8.581, 8.014, 22.343], [6.827, 5.426, 21.244], [6.872, 8.191, 18.493], [10.27, 5.008, 15.568], [3.327, 0.177, 21.24], [6.817, 4.059, 22.72], [1.584, 9.262, 20.756], [1.544, 7.193, 17.552], [5.074, 2.765, 22.345], [4.398, 7.828, 17.5], [7.17, 1.243, 14.85], [3.174, 6.236, 17.194], [8.568, 4.013, 20.762], [6.831, 6.867, 22.771], [1.574, 4.012, 20.76], [1.369, 4.144, 14.787], [10.319, 4.059, 22.716], [3.323, 4.062, 22.717], [7.302, 6.862, 14.699], [5.447, 2.244, 14.127], [5.035, 5.281, 16.911], [8.588, 3.824, 18.438], [3.247, 4.912, 11.88], [6.334, 4.23, 14.165], [2.152, 4.307, 16.753], [3.88, 3.134, 10.877], [6.715, 1.383, 17.13], [4.926, 7.834, 14.616], [2.588, 6.32, 15.114], [1.611, 0.521, 13.72], [9.176, 8.604, 13.922], [8.72, 0.414, 16.969], [3.333, 3.579, 14.531], [3.786, 9.401, 15.675], [2.224, 8.876, 14.184], [3.073, 2.494, 18.409], [4.497, 5.531, 13.908]]}, "notes_on_the_results": {"known_limit": "Where our DFT code holds a lanthanide's 4f shell in the core, it uses pslibrary's PAW files with an added f projector. That projector was set by agreement with VASP, so a repeat in VASP isn't wholly independent. "}, "run_times": ["melt and quench of 2 cells with the learned potential PET-MAD, 64 runs (162 atoms): 2,986 to 5,353 s each on 4 vCPUs (AMD EPYC, Intel Xeon).", "r²SCAN relaxation in our DFT code, 128 runs (162 atoms): 137 to 1,012 s each on 16 vCPUs (AMD EPYC, Intel Xeon).", "HSE06 single point in our DFT code, 4 runs (162 atoms): 480 to 729 s each on 16 vCPUs (AMD EPYC)."]}